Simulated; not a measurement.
{"formula": "Mg3Ti2O7", "space_group": "Cmc2_1", "property": "Bader charges", "method": {"name": "r²SCAN, with Bader's analysis of the density", "program": "our DFT code", "known_error": "In our tests on over 100 crystals, our DFT code's and VASP's mean charges of an element differed by 0.01 e in the median, and by about 0.3 e at most, in perchlorates, where our DFT code's match a calculation with all the electrons."}, "notes": ["Sites are numbered by element in the order of the structure's list, and are given only where an element's atoms differ by 0.05 e or more.", "A Bader charge is not an oxidation state: in a salt it's usually smaller, and in an alloy it also counts how the atoms share the space.", "Our own script averages the atoms' charges, and gives any maximum of the density on a bond between two like atoms of a non-metal or metalloid to those atoms.", "The remaining notes are on the crystal's structure and ground state.", "In a wide-gap oxide of Ti, V, Nb, Ta, Mo or W, the gap in r²SCAN is typically 0 to 15% below the measured edge of absorption, by our tests."], "structure": {"cell": {"a": 17.729, "b": 5.131, "c": 5.316}, "sites": [["Mg", "4a", 0, 0.2411, 0], ["Mg", "8b", 0.1945, 0.2566, 0.1171], ["Ti", "8b", 0.1061, 0.2579, 0.5587], ["O", "4a", 0, 0.1358, 0.6073], ["O", "8b", 0.0798, 0.422, 0.2179], ["O", "8b", 0.1324, 0.0626, 0.8476], ["O", "8b", 0.2062, 0.3721, 0.4913]], "relaxed_in": "r²SCAN", "starting_structure": "a calculated one from the Alexandria database"}, "values": {"mean_charges_e": {"Mg": 1.76, "Ti": 2.34, "O": -1.42}, "charges_of_unlike_sites_e": {"O1": -1.43, "O2": -1.39, "O3": -1.39, "O4": -1.48}, "mean_basin_volumes_Å3": {"Mg": 4.8, "Ti": 6.7, "O": 13.3}}, "ground_state": {"method": "r²SCAN", "program": "our DFT code", "energy_above_hull_meV_per_atom": 72, "magnetic_order": "none"}, "run_times": {"this_property": ["Our DFT code, r²SCAN single point with Bader charges (24 atoms, 200 k-points): 13 s on 16 vCPUs (AMD EPYC)."]}}